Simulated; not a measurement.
{"formula": "Ru2NbAl", "space_group": "P4/mmm", "property": "plasma frequency and Fermi velocity", "method": {"name": "r²SCAN", "program": "The DFT code and BoltzTraP2 26.3.1", "known_error": "In our tests on 28 metals, its plasma frequencies missed the measured ones by 13% in the median and were mostly too high, most of all in the magnets Fe and FeSn, at 1.7 and 2.6 times the measured."}, "notes": ["BoltzTraP2 interpolated the bands from 315 irreducible k-points. The sums over the Fermi surface are at 300 K, without spin–orbit coupling. The plasma frequency is Drude's, unscreened. All electrons are taken to have one mean free path λ, which isn't calculated. Correlations that make electrons heavier are left out."], "structure": {"cell": {"a": 4.307, "c": 3.134}, "sites": [["Ru", "2e", 0, 0.5, 0.5], ["Nb", "1a", 0, 0, 0], ["Al", "1c", 0.5, 0.5, 0]], "relaxed_in": "r²SCAN", "starting_structure": "a calculated one from the Open Quantum Materials Database"}, "values": {"plasma_frequency_eV": 2.82, "rms_fermi_velocity_1e5_m_per_s": 5.71, "resistivity_times_mean_free_path_1e-16_ohm_m2": 37.5, "lowest_plasma_frequency_eV": 2.34, "highest_plasma_frequency_eV": 3.59, "resistivity_times_mean_free_path_along_best_axis_1e-16_ohm_m2": 25.1, "resistivity_times_mean_free_path_along_worst_axis_1e-16_ohm_m2": 49.8}, "ground_state": {"method": "r²SCAN", "program": "dft", "energy_above_hull_meV_per_atom": 77, "magnetic_order": "none"}, "notes_on_the_results": {"notes": ["The plasma frequency is 2.34 eV in the ab plane and 3.59 along c, with a root mean square of 2.82. On their own k-mesh, these sums have 0.14 states per eV and atom at the Fermi level.", "The resistivity times λ is 49.8 × 10⁻¹⁶ Ω m² in the ab plane and 25.1 along c, with a harmonic mean of 37.5.", "The remaining notes are on the crystal's structure and ground state.", "The crystal lies 77 meV per atom above another structure of this formula, a measured one (COD 1523383) in space group Fm-3m."]}, "run_times": {"this_property": ["r²SCAN single point with band energies, 3 runs (4 atoms, 784 k-points): from 8 s (bands at 135 k-points) to 11 s (bands at 320 k-points) on 4 vCPUs (Intel Xeon), summing to 29 s.", "BoltzTraP2, band interpolation and Boltzmann transport, 2 runs (4 atoms, 4 bands): 5 s (315 irreducible k-points) and 6 s (135 irreducible k-points) on 4 vCPUs (AMD EPYC).", "Together these used 2.7 vCPU-minutes."]}}